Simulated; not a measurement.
{"formula": "C7H13N5", "space_group": "P-1", "property": "Bader charges", "method": {"name": "r²SCAN+rVV10, with Bader's analysis of the density", "program": "our DFT code", "known_error": "In our tests on over 100 crystals, our DFT code's and VASP's mean charges of an element differed by 0.01 e in the median, and by about 0.3 e at most, in perchlorates, where our DFT code's match a calculation with all the electrons."}, "notes": ["Sites are numbered by element in the order of the structure's list, and are given only where an element's atoms differ by 0.05 e or more.", "A Bader charge is not an oxidation state: in a salt it's usually smaller, and in an alloy it also counts how the atoms share the space.", "Our own script averages the atoms' charges, and gives any maximum of the density on a bond between two like atoms of a non-metal or metalloid to those atoms.", "The remaining notes are on the crystal's structure and ground state.", "In a crystal of molecules, the gap in r²SCAN+rVV10 was typically 35 to 45% narrower than by G₀W₀ in our tests."], "structure": {"cell": {"a": 6.048, "b": 8.052, "c": 8.581, "alpha": 89.57, "beta": 110.58, "gamma": 91.33}, "sites": [["C", "2i", 0.0679, 0.4381, 0.3087], ["C", "2i", 0.0721, 0.2651, 0.2419], ["C", "2i", 0.1037, 0.9091, 0.2807], ["C", "2i", 0.129, 0.014, 0.8015], ["C", "2i", 0.1638, 0.4773, 0.785], ["C", "2i", 0.3623, 0.7609, 0.8446], ["C", "2i", 0.3729, 0.5858, 0.7838], ["H", "2i", 0.053, 0.2661, 0.11], ["H", "2i", 0.0942, 0.4276, 0.4413], ["H", "2i", 0.1229, 0.8428, 0.6205], ["H", "2i", 0.1719, 0.3572, 0.7296], ["H", "2i", 0.173, 0.454, 0.9133], ["H", "2i", 0.1721, 0.0105, 0.9361], ["H", "2i", 0.2189, 0.5101, 0.3011], ["H", "2i", 0.2347, 0.2037, 0.3147], ["H", "2i", 0.2681, 0.08, 0.7704], ["H", "2i", 0.3785, 0.5918, 0.6579], ["H", "2i", 0.375, 0.7639, 0.975], ["H", "2i", 0.4995, 0.8425, 0.8286], ["H", "2i", 0.4611, 0.4685, 0.1377], ["N", "2i", 0.1308, 0.8374, 0.7464], ["N", "2i", 0.1901, 0.8611, 0.4397], ["N", "2i", 0.2565, 0.881, 0.2038], ["N", "2i", 0.4043, 0.8023, 0.4611], ["N", "2i", 0.4433, 0.8133, 0.3207]], "relaxed_in": "r²SCAN+rVV10", "starting_structure": "a measured one from the Crystallography Open Database"}, "values": {"mean_charges_e": {"C": 0.26, "H": 0.09, "N": -0.59}, "charges_of_unlike_sites_e": {"C1": 0.02, "C2": 0.25, "C3": 1.03, "C4": 0.25, "C5": 0.02, "C6": 0.25, "C7": 0.01, "H1": 0.03, "H2": 0.01, "H3": 0.51, "H4": 0.03, "H5": -0.02, "H6": 0.1, "H7": 0.04, "H8": 0.1, "H9": 0.12, "H10": 0.05, "H11": 0.07, "H12": 0.06, "H13": 0.01, "N1": -1.07, "N2": -0.79, "N3": -0.77, "N4": -0.16, "N5": -0.17}, "mean_basin_volumes_Å3": {"C": 7.9, "H": 5.8, "N": 12.9}}, "ground_state": {"method": "r²SCAN+rVV10", "program": "our DFT code", "energy_above_hull_meV_per_atom": 194, "magnetic_order": "none"}, "notes_on_the_results": {"notes": ["The remaining notes are on the crystal's structure and ground state.", "Its volume ends 7% smaller than in the measured structure from which it began. The calculation leaves out thermal and zero-point expansion."]}, "run_times": {"this_property": ["Our DFT code, r²SCAN+rVV10 single point with Bader charges (50 atoms, 120 k-points): 30 s on 16 vCPUs (AMD EPYC)."]}}